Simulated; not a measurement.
{"formula": "PdSnAs", "space_group": "F-43m", "property": "Bader charges", "method": {"name": "r²SCAN, with Bader's analysis of the density", "program": "our DFT code", "known_error": "In our tests on over 100 crystals, our DFT code's and VASP's mean charges of an element differed by 0.01 e in the median, and by about 0.3 e at most, in perchlorates, where our DFT code's match a calculation with all the electrons."}, "notes": ["A Bader charge is not an oxidation state: in a salt it's usually smaller, and in an alloy it also counts how the atoms share the space.", "Our own script averages the atoms' charges, and gives any maximum of the density on a bond between two like atoms of a non-metal or metalloid to those atoms.", "Electrons between the atoms, as in an electride, count as an atom's unless the density has a maximum there.", "The values leave out spin–orbit coupling."], "values": {"mean_charges_e": {"Pd": -0.47, "Sn": 0.71, "As": -0.25}, "mean_basin_volumes_Å3": {"Pd": 19.0, "Sn": 21.4, "As": 22.5}}, "structure": {"cell": {"a": 6.313}, "sites": [["Pd", "4a", 0, 0, 0], ["Sn", "4c", 0.25, 0.25, 0.25], ["As", "4d", 0.75, 0.75, 0.75]], "relaxed_in": "r²SCAN", "starting_structure": "a calculated one from the Alexandria database"}, "ground_state": {"method": "r²SCAN", "program": "our DFT code", "energy_above_hull_meV_per_atom": 150, "magnetic_order": "none"}, "notes_on_the_results": {"notes": ["The remaining notes are on the crystal's structure and ground state.", "Another structure of this formula, one from Alexandria in space group P2_1/c, lies 137 meV per atom below the crystal."]}, "run_times": {"this_property": ["Our DFT code, r²SCAN single point with Bader charges (3 atoms, 15×15×15 k-mesh): 17 s on 4 vCPUs (Intel Xeon)."]}}